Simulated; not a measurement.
{"formula": "CsNbB2O6", "space_group": "Pmn2_1", "property": "relaxed structure and ground state", "method": {"name": "HSEsol", "program": "dft", "in_general": "The crystal is relaxed with density functional theory in a plane-wave PAW code, using HSEsol, a hybrid of PBEsol with a quarter of exact exchange at short range, with spin. DFT starts from a learned potential's guess (PET-MAD or PET-OMat) where that lies near the starting structure, and from the starting structure too where the guess goes far. A few collinear magnetic orders are tried wherever a moment survives, and the relaxation keeps the starting symmetry unless such an order lowers it. All this is at 0 K, for perfectly ordered crystals, without zero-point energy, spin–orbit coupling, a Hubbard U or long-range dispersion forces. Here r²SCAN relaxes each crystal first and searches its magnetic orders. HSEsol then relaxes it again on a coarser k-mesh, and its energy is corrected to the usual mesh by the change that r²SCAN shows between the two. In HSE06, where we tested it, that leaves an error of about 2 meV per atom in an insulator, and up to 20 in a metal. Where both functionals give a crystal no moments and a gap of over 0.15 eV, and r²SCAN shows that the coarser mesh displaces its structure, that is corrected in the same way.", "caveats": ["HSEsol keeps HSE06's screening length, which HSE06's authors chose partly by its agreement with 13 solids' measured band gaps, and this crystal may have been among them."]}, "values": {"volume_Å3_per_atom": 14.42, "density_g_per_cm3": 3.95, "formation_energy_eV_per_atom": -2.662, "band_gap_eV": 4.88, "least_direct_gap_eV": 5.15, "magnetic_order": "none"}, "structure": {"cell": {"a": 7.521, "b": 3.956, "c": 9.696}, "sites": [["Cs", "2a", 0, 0.0294, 0], ["Nb", "2a", 0, 0.3875, 0.3883], ["B", "4b", 0.1633, 0.5101, 0.6768], ["O", "2a", 0, 0.5319, 0.7433], ["O", "2a", 0, 0.9377, 0.3874], ["O", "4b", 0.1763, 0.4419, 0.5413], ["O", "4b", 0.1902, 0.4358, 0.254]], "relaxed_in": "HSEsol", "starting_structure": "a measured one from the Crystallography Open Database", "before_relaxation": {"space_group": "Pmn2_1", "cell": {"a": 7.527, "b": 3.988, "c": 9.717}, "sites": [["Cs", "2a", 0, 0.073, 0], ["Nb", "2a", 0, 0.3852, 0.3913], ["B", "4b", 0.1633, 0.509, 0.6784], ["O", "2a", 0, 0.535, 0.7453], ["O", "2a", 0, 0.94, 0.3904], ["O", "4b", 0.1782, 0.446, 0.5432], ["O", "4b", 0.1902, 0.437, 0.2677]]}}, "measured": ["Measured at an unlisted temperature: a = 7.527 Å, b = 3.988 Å and c = 9.717 Å (Akella and Keszler, Journal of Solid State Chemistry, 1995; COD 1510644). The relaxed volume is 1.1% smaller. In the measured cell, the relaxed fractional coordinates put every atom within 0.18 Å of its measured place."], "notes_on_the_results": {"notes": ["Relaxed CsNbB₂O₆: space group Pmn2_1, 20 atoms in the primitive cell, 14.42 Å³ per atom, 3.95 g/cm³", "Neighbours: Cs has 8 O at 3.09 to 3.27 Å [3 more O at 3.69 to 3.77 Å]. Nb has 6 O at 1.78 to 2.18 Å [NbO₆ octahedron, uneven bonds, angles 83 to 96°]. B has 3 O (2 at 1.35 and 1 at 1.39 Å). O1 has 2 B at 1.39 Å (124° apart) and 2 Cs at 3.17 and 3.19 Å. O2 has 2 Nb at 1.78 and 2.18 Å (179° apart). O3 has 1 B at 1.35 Å, 1 Nb at 2.00 Å (B–O–Nb 134°) and 2 Cs at 3.09 and 3.23 Å. O4 has 1 B at 1.35 Å, 1 Nb at 1.94 Å (B–O–Nb 171°) and 1 Cs at 3.27 Å. The shortest Cs–B distance is 3.56 Å, Cs–Cs 3.96 Å and Nb–Nb 3.96 Å.", "DFT ends in this structure both from the starting structure and from a learned potential's guess. Those two relaxations were in r²SCAN, from whose result HSEsol went on.", "Formation energy: −2.662 eV per atom, from bcc Cs (space group Im-3m), bcc Nb (space group Im-3m), α-rhombohedral B (space group R-3m) and O₂ molecules.", "Magnetism: no moments.", "r²SCAN had relaxed the crystal to 14.79 Å³ per atom.", "Band gap (HSEsol): 4.88 eV, indirect, from the zone-boundary point k = (0, 0.5, 0) to Γ. The least direct gap is 5.15 eV, at Γ. On this structure r²SCAN's gap is 3.92 eV, and its least direct gap is 4.11 eV. Here k is in the reciprocal axes of the conventional cell."]}, "run_times": {"this_calculation": ["r²SCAN single point, 5 runs (20 atoms): from 15 s (12 k-points) to 45 s (144 k-points) on 4 vCPUs (AMD EPYC), summing to 2.3 min.", "r²SCAN relaxation (20 atoms, 36 k-points, 8 steps): 8 s on 16 vCPUs (AMD EPYC).", "r²SCAN relaxation (20 atoms, 24 k-points, 8 steps): 19 s on 4 vCPUs (AMD EPYC).", "HSEsol relaxation (20 atoms, 12 k-points, 7 steps): 3.0 min on 16 vCPUs (AMD EPYC).", "r²SCAN single point with band energies (20 atoms, 36 k-points, bands at 67 k-points): 32 s on 16 vCPUs (Intel Xeon).", "r²SCAN single point with band energies, 2 runs (20 atoms, 36 k-points): 12 s (bands at 10 k-points) and 40 s (bands at 26 k-points) on 4 vCPUs (AMD EPYC).", "HSEsol single point with band energies (20 atoms, 30 k-points, bands at 4 k-points): 65 s on 16 vCPUs (AMD EPYC).", "Together these used 91 vCPU-minutes."]}}